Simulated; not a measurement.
{"formula": "Zr2Ge", "space_group": "P-62m", "property": "vacancy", "of": {"defect": "Ge vacancy", "site": ["Ge", "1a", 0, 0, 0], "charge": 0}, "method": {"name": "r²SCAN supercell, relaxed in a fixed cell", "program": "dft", "known_error": "In 25 pure metals the vacancy's energy was 0.3 eV from the measured one on average and up to 1.1 eV off; no alloy or metallic compound was checked, and of magnetic compounds only two oxides, whose O vacancies were 0.3 and 0.9 eV too high."}, "notes": ["It is in a supercell of 54 atoms that repeats every 10.7 Å.", "In the compound the chemical potential of Ge is at most its element's, and wherever it is lower, the vacancy costs less by as much.", "An element's sites are numbered in the order in which the structure lists them."], "caution": "The crystal's structure or ground state is in some doubt; see the notes after the results.", "values": {"formation_energy_with_its_atom_put_in_its_element_eV": 3.66, "the_same_with_no_atom_moved_eV": 4.53, "element_as": "Ge (space group Fd-3m)", "change_of_net_moment_muB": 0.0}, "structure": {"cell": {"a": 7.446, "c": 3.814}, "sites": [["Zr", "3f", 0.4048, 0, 0], ["Zr", "3g", 0.7433, 0, 0.5], ["Ge", "1a", 0, 0, 0], ["Ge", "2d", "1/3", "2/3", 0.5]], "relaxed_in": "r²SCAN", "starting_structure": "a calculated one from the Alexandria database"}, "ground_state": {"method": "r²SCAN", "program": "dft", "energy_above_hull_meV_per_atom": 28, "magnetic_order": "none"}, "notes_on_the_results": {"notes": ["Of the sites that DFT relaxed, the cheapest is Ge1.", "Relaxing moves the nearest atoms: 9 Zr by between 0.26 Å inwards and 0.15 Å outwards. The distances that shorten by 0.4 Å or more, to under 3.6 Å, are 3 Zr–Zr from 3.81 to 3.28 Å.", "A learned potential (PET-OMat) gave DFT its first guesses, and found no other low minimum by pushing the atoms around this vacancy. Also relaxed: Ge2, 0.36 eV higher (its largest move is Zr's 0.19 Å). That comparison is only on the relaxation's coarser k-points.", "The remaining notes are on the crystal's structure and ground state.", "The crystal lies 28 meV per atom above another structure of this formula, one built by analogy with a form of Hf₂Ge, in space group I4/mcm."]}, "run_times": {"this_property": ["The learned potential PET-OMat, relaxations of a supercell with a vacancy (53 atoms, 2 defect positions): 44 s on 16 vCPUs (Intel Xeon).", "r²SCAN relaxation in a fixed cell, 3 runs (3×3×3 k-mesh): from 44 s (53 atoms, 4 steps) to 65 s (54 atoms, 4 steps) on 16 vCPUs (AMD EPYC), summing to 2.6 min.", "r²SCAN single point, 8 runs: from 27 s (53 atoms, 3×3×3 k-mesh) to 2.2 min (53 atoms, 175 k-points) on 16 vCPUs (AMD EPYC), summing to 10 min.", "r²SCAN single point (9 atoms, 162 k-points): 18 s on 4 vCPUs (Intel Xeon).", "Together these used 3.6 vCPU-hours.", "Its runs, timed or not, include those on the perfect crystal, but not any shared ones behind its element's energy."]}}